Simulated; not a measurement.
{"formula": "Ce3CuGeS7", "space_group": "P6_3", "property": "surface energy and band edges", "of": {"face": "(1 0 -1 2)", "terminations": ["S (out of CeS), with Ge at 0.39 Å beneath it as cut", "Ce (out of CeS), with CeS at 0.39 Å and CeS2 at 0.68 Å beneath it as cut"]}, "method": {"name": "r²SCAN on a slab", "program": "dft"}, "notes": ["The cut shares one plane's atoms unevenly between the two sides, and a face that ends in a whole plane can have very different values.", "The cut breaks 12.0 Ce–S (2.91 to 3.22 Å) and 1.6 Ge–S (2.19 to 2.23 Å) bonds per nm², for the two new faces together.", "The slab's two sides differ, so its energy and stress are their means, and any pair of numbers is in the order of the terminations.", "The slab is bare and stoichiometric. A learned potential (PET-OMat) chose its cut.", "The remaining notes are on the crystal's structure and ground state.", "r²SCAN leaves the 4f electron of trivalent Ce at the Fermi level, which can make an insulator a metal. A partly filled 4f shell has several states in r²SCAN, and a calculation can end in one that is up to 0.1 eV per atom above the lowest.", "r²SCAN can choose the wrong magnetic order, or give one to a crystal that really has none."], "caution": "Some of these results are doubtful; see the notes after them.", "values": {"mean_surface_energy_J_per_m2": null, "ionisation_energy_eV": null, "electron_affinity_eV": null}, "structure": {"cell": {"a": 10.253, "c": 5.893}, "sites": [["Ce", "6c", 0.1285, 0.3569, 0], ["Cu", "2a", 0, 0, 0.032], ["Ge", "2b", "1/3", "2/3", 0.4169], ["S", "2b", "1/3", "2/3", 0.7883], ["S", "6c", 0.0896, 0.249, 0.5203], ["S", "6c", 0.1057, 0.5836, 0.2678]], "relaxed_in": "r²SCAN", "starting_structure": "a calculated one from the Materials Project", "slab": {"atoms": 144, "thickness_A": 16.8, "surface_cell": {"a": 10.25, "b": 18.71, "gamma": 90.0}}}, "ground_state": {"method": "r²SCAN", "program": "dft", "energy_above_hull_meV_per_atom": 0, "magnetic_order": "ferromagnetic", "kind_of_order_is_decided_in_this_method": false}, "notes_on_the_results": {"notes": ["Those differ slightly, which adds to the error of any difference between the runs, and can by itself fail a check.", "As cut, the slab has an electric field inside, from a polar cut or from charge that passes between its sides, and it wasn't relaxed. Another termination of this face needn't have one. Such a field tilts a slab's levels, and makes its energy depend on its thickness. So its figures are unreliable, and none is given as a value.", "The remaining notes are on the crystal's structure and ground state.", "The magnetic order is undecided, since the runs disagree on how the lowest states rank.", "Beside the open 4f shell of trivalent Ce, the gap in r²SCAN usually opens at the 4f levels, and one of this size was typically a third of HSE06's in our tests."], "on_the_method": {"known_error": "None applies, since it gives no value."}}, "run_times": {"this_property": ["The learned potential PET-OMat, first guess at the structure, which DFT may not use (24 atoms): 7 s on 4 vCPUs (Intel Xeon).", "The learned potential PET-OMat, screening and relaxations of candidate slabs, 5 runs: from 49 s (at most 96 atoms, 1 face) to 4.1 min (at most 96 atoms, 12 faces) on 16 vCPUs, summing to 9.8 min.", "r²SCAN single point, with its SCF unconverged, 2 runs (spin-polarised, cell with vacuum): 22 min (48 atoms, 15 k-points) and 55 min (72 atoms, 9 k-points) on 16 vCPUs (AMD EPYC).", "r²SCAN single point, unfinished, 2 runs (spin-polarised, cell with vacuum): 5.0 h (72 atoms, 9 k-points) and 5.0 h (144 atoms, 6 k-points) on 32 vCPUs (AMD EPYC).", "r²SCAN relaxation in a fixed cell, with its SCF unconverged, 2 runs (12 k-points, spin-polarised, cell with vacuum): 19 min (48 atoms) and 44 min (72 atoms) on 16 vCPUs (AMD EPYC).", "r²SCAN relaxation in a fixed cell (48 atoms, 12 k-points, spin-polarised, cell with vacuum, 6 steps): 1.8 h on 32 vCPUs (AMD EPYC).", "r²SCAN single point (48 atoms, 15 k-points, spin-polarised, cell with vacuum): 42 min on 32 vCPUs (AMD EPYC).", "r²SCAN single point (24 atoms, 60 k-points, spin-polarised): 19 min on 16 vCPUs (AMD EPYC).", "r²SCAN relaxation in a fixed cell, unfinished (72 atoms, 12 k-points, spin-polarised, cell with vacuum): 5.0 h on 32 vCPUs (AMD EPYC).", "r²SCAN single point, 7 runs (spin-polarised): from 2.9 min (24 atoms, 63 k-points) to 71 min (120 atoms, 9 k-points, cell with vacuum) on 16 vCPUs (AMD EPYC), summing to 3.5 h.", "r²SCAN single point, 3 runs (spin-polarised, cell with vacuum): from 63 min (144 atoms, 18 k-points) to 1.9 h (120 atoms, 30 k-points) on 32 vCPUs, summing to 4.1 h.", "r²SCAN single point with band energies (24 atoms, 45 k-points, bands at 1 k-point, spin-polarised): 7.8 min on 16 vCPUs (AMD EPYC).", "r²SCAN single point with band energies (24 atoms, 16 k-points, bands at 1 k-point, spin-polarised): 26 min on 4 vCPUs (AMD EPYC).", "HSE06 single point with band energies (24 atoms, 16 k-points, bands at 2 k-points, spin-polarised): 49 min on 16 vCPUs (AMD EPYC).", "Together these used 811 vCPU-hours.", "These runs were for 6 cuts of its faces together."]}}